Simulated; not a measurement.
{"series": "Knocking Ge, kicked with any ligands of its own, off Si₀.₅Ge₀.₅(100)-(2×1), with one H on each dimer atom, along the normal, after a modification (4 in the cell, or 3.3 per nm²)", "what_changes": "the modifier, and with it the site", "about": "These values are gathered from the members' own records, and the series may have further members that aren't given here. A pair of members is compared in the methods that have both. The methods disagree on it if two put it in opposite orders, each by more than any stated margin, and it's otherwise too close to tell if one is within that margin. Signs are counted likewise. A percentage is null where the mean size is within the margin. Agreement between methods doesn't show that they're right.", "quantities": [{"quantity": "the least kick that takes it off, in eV", "methods_and_checks": ["Molecular dynamics in r²SCAN in VASP, on few k-points, with each threshold found to within 3%. Where surfaces are compared, each has one site, chosen for its few bonds to the host, and beside a foreign atom if any is. It needn't be the easiest site. A group's atoms all get the same velocity, and the threshold for a recoil of just one of them could be quite different. A sample was searched again in other functionals. Three thresholds in r²SCAN were checked against electron-beam damage. A threshold's largest part is the energy to free an atom, which was checked by 24 elements' cohesive energies, without zero-point or spin–orbit terms. In r²SCAN those are a mean of 0.36 eV (6%) off, and the differences between elements 0.51 eV (25%), of which 94% have the right sign. The three thresholds meet the marks that were set beforehand, and those differences miss theirs, of 20%. Neither check has a surface of this sort, so it's unchecked."], "members": [{"member": "added HCl: GeH₂ from atom 63, with 2 bonds to Ge", "r²SCAN": 5.0}, {"member": "added HF: GeH₂ from atom 65, with 2 bonds to Si", "r²SCAN": 6.2}]}, {"quantity": "the frozen removal energy, in eV", "methods_and_checks": ["In VASP, on few k-points. The energy to take the kicked atoms far away with every atom frozen, theirs and the slab's, as single points on the r²SCAN structure. The slab and the free atoms are each neutral, and each the lowest that a few starting spins led to. The other methods start from r²SCAN's electronic states, and only rVV10 has long-range dispersion. Nothing relaxes, so it's more than a desorption energy. It can't be measured."], "members": [{"member": "added HCl: GeH₂ from atom 63, with 2 bonds to Ge", "r²SCAN": 4.26, "r²SCAN+rVV10": 4.48, "PBEsol": 4.23, "RPBE": 3.33, "HSE06": 4.23}, {"member": "added HF: GeH₂ from atom 65, with 2 bonds to Si", "r²SCAN": 4.58, "r²SCAN+rVV10": 4.79, "PBEsol": 4.58, "RPBE": 3.75, "HSE06": 4.55}], "agreement": {"margin": 0.1, "all methods": {"on_each_member's_sign": {"agree": 2, "disagree": 0}, "on_each_pair's_order": {"agree": 1, "disagree": 0}}, "r²SCAN+rVV10 against r²SCAN": {"on_each_member's_sign": {"agree": 2, "disagree": 0}, "on_each_pair's_order": {"agree": 1, "disagree": 0}, "mean_difference": 0.215, "mean_absolute_difference_as_percent_of_the_mean_size": 4.9, "mean_absolute_difference_in_changes_between_members_as_percent_of_their_mean_size": 3.1}, "PBEsol against r²SCAN": {"on_each_member's_sign": {"agree": 2, "disagree": 0}, "on_each_pair's_order": {"agree": 1, "disagree": 0}, "mean_difference": -0.015, "mean_absolute_difference_as_percent_of_the_mean_size": 0.3, "mean_absolute_difference_in_changes_between_members_as_percent_of_their_mean_size": 9.4}, "RPBE against r²SCAN": {"on_each_member's_sign": {"agree": 2, "disagree": 0}, "on_each_pair's_order": {"agree": 1, "disagree": 0}, "mean_difference": -0.88, "mean_absolute_difference_as_percent_of_the_mean_size": 19.9, "mean_absolute_difference_in_changes_between_members_as_percent_of_their_mean_size": 31.2}, "HSE06 against r²SCAN": {"on_each_member's_sign": {"agree": 2, "disagree": 0}, "on_each_pair's_order": {"agree": 1, "disagree": 0}, "mean_difference": -0.03, "mean_absolute_difference_as_percent_of_the_mean_size": 0.7, "mean_absolute_difference_in_changes_between_members_as_percent_of_their_mean_size": 0.0}}}]}